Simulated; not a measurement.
{"formula": "Tl3Ce2ZrSe6", "space_group": "C2/m", "property": "magnetic ground state among collinear orders", "method": {"name": "r²SCAN+rVV10", "program": "dft", "known_error": "On compounds of Ce, Yb and the actinides in our tests, it told rightly whether a magnet has a net moment or is an antiferromagnet in 29 of 41, and gave moments to 30 of 43 that have no magnetic order. Its competing phases and elements may have used any of our builds. Put on one zero, their energies agreed within 0.13 meV per atom in nine of ten, but about one magnetic run in fifty ended in another state."}, "notes": ["The moments are spins alone, and a site's is that within a sphere whose radius is about 0.4 of its atom's shortest bond.", "The values with spin–orbit coupling rest on a further run, with no atom moved and the spins started along c. All the others leave it out. A small change in Ce's spin doesn't show that the coupling matters little.", "r²SCAN leaves the 4f electron of trivalent Ce at the Fermi level, which can make an insulator a metal. A partly filled 4f shell has several states in r²SCAN, and a calculation can end in one that is up to 0.1 eV per atom above the lowest.", "Beside the open 4f shell of trivalent Ce, Eu or Yb, the gap in r²SCAN+rVV10 usually opens at the 4f levels, and was 4 to 8 times too narrow in our tests on five oxides.", "The moment on Ce is the spin alone, without the orbital moment, which opposes the spin and is usually larger."], "caution": "Some of these results are doubtful; see the notes after them.", "structure": {"cell": {"a": 7.214, "b": 12.584, "c": 8.084, "beta": 107.68}, "sites": [["Tl", "2a", 0, 0, 0], ["Tl", "4g", 0, 0.3272, 0], ["Ce", "4h", 0, 0.1634, 0.5], ["Zr", "2d", 0, 0.5, 0.5], ["Se", "4i", 0.2609, 0, 0.7176], ["Se", "8j", 0.223, 0.3438, 0.7062]], "relaxed_in": "r²SCAN+rVV10", "starting_structure": "a calculated one from the Alexandria database"}, "values": {"magnetic_order": "antiferromagnetic", "kind_of_order_is_decided_in_this_method": false, "net_moment_μB_per_formula_unit": 0.0, "site_moments_μB": {"Ce": [1.06, -1.06], "Zr": [0.42, -0.42]}, "with_spin_orbit": {"sizes_of_spin_moments_μB": {"Ce": 1.05, "Zr": 0.41}}, "without_it_on_the_same_k_points": {"sizes_of_spin_moments_μB": {"Ce": 1.06, "Zr": 0.41}}, "list_of_orders": [{"order": "spins opposed in none of the Zr–Zr pairs at 7.23 Å, none at 7.25 Å, none of the Ce–Ce pairs at 4.11 Å, none of the Ce–Zr pairs at 4.23 Å and all at 8.05 Å", "energy_meV_per_magnetic_atom": -0.2}, {"order": "parallel spins", "energy_meV_per_magnetic_atom": 0}, {"order": "spins opposed in half of the Zr–Zr pairs at 7.23 Å, 3/4 at 7.25 Å, half of the Ce–Ce pairs at 4.11 Å, half of the Ce–Zr pairs at 4.23 Å and 3/4 at 8.05 Å", "energy_meV_per_magnetic_atom": 4.6}, {"order": "spins opposed in all of the Zr–Zr pairs at 7.23 Å, half at 7.25 Å, all of the Ce–Ce pairs at 4.11 Å, none of the Ce–Zr pairs at 4.23 Å and half at 8.05 Å", "energy_meV_per_magnetic_atom": 5.8}, {"order": "the ground state's order (spins opposed in all of the Zr–Zr pairs at 7.23 Å, half at 7.25 Å, all of the Ce–Ce pairs at 4.11 Å, all of the Ce–Zr pairs at 4.23 Å and half at 8.05 Å)", "energy_meV_per_magnetic_atom": 6.0}]}, "ground_state": {"method": "r²SCAN+rVV10", "program": "dft", "energy_above_hull_meV_per_atom": 52}, "notes_on_the_results": {"notes": ["By their coarse meshes of k-points, the list's energies can be several meV off.", "The magnetic order is undecided, since the lowest states are too close to rank with confidence. One of them has a net moment of 3.0 μB per formula unit, and the values are for another. Zr spins are opposed in all of the Zr–Zr pairs at 7.21 Å and in half at 7.25 Å. Ce spins are opposed in all of the Ce–Ce pairs at 4.11 Å and in half at 4.21 Å. The spins form alternating (110) layers, 2.0 Å apart.", "This is the lowest state found from 13 collinear starts. The list's distances and energies, per Ce or Zr atom, are from rougher runs with fewer k-points, on the structure relaxed from parallel spins. With the two compared states relaxed and with the full k-points, this state lies 0.6 meV per Ce or Zr atom below parallel spins. The order that is lowest in the list ends 0.6 meV per Ce or Zr atom above this one. The gap depends on the order: in r²SCAN+rVV10 and on the same k-points, another state, with a net moment of 3.0 μB per formula unit, has no gap. The list leaves out further states, from +4.9 up.", "In its magnetic order, a distortion strains the crystal by up to 1.0% and shifts atoms by up to 0.05 Å, which is averaged out in the structure that is given. Before that averaging, Zr has 6 Se (2 at 2.73, 2 at 2.78 and 2 at 2.81 Å); Ce has 6 Se at 2.95 to 3.00 Å.", "The ground state's band edges weren't searched for again with spin–orbit coupling, so its gap with that may be too wide."]}}